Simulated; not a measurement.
{"formula": "C12H18N4O6U", "space_group": "P-1", "property": "Bader charges", "method": {"name": "r²SCAN+rVV10, with Bader's analysis of the density", "program": "our DFT code", "known_error": "In our tests on over 100 crystals, our DFT code's and VASP's mean charges of an element differed by 0.01 e in the median, and by about 0.3 e at most, in perchlorates, where our DFT code's match a calculation with all the electrons."}, "notes": ["Sites are numbered by element in the order of the structure's list, and are given only where an element's atoms differ by 0.05 e or more.", "A Bader charge is not an oxidation state: in a salt it's usually smaller, and in an alloy it also counts how the atoms share the space.", "Our own script averages the atoms' charges, and gives any maximum of the density on a bond between two like atoms of a non-metal or metalloid to those atoms.", "The values leave out spin–orbit coupling.", "The remaining notes are on the crystal's structure and ground state.", "In a crystal of molecules, the gap in r²SCAN+rVV10 was typically 35 to 45% narrower than by G₀W₀ in our tests.", "With spin–orbit coupling a gap in r²SCAN+rVV10 is usually too narrow, so it needn't be nearer the real one than the gap without."], "values": {"mean_charges_e": {"N": -1.32, "H": 0.09, "U": 3.03, "C": 0.63, "O": -1.14}, "charges_of_unlike_sites_e": {"H1": 0.1, "H2": 0.07, "H3": 0.05, "H4": 0.07, "H5": 0.08, "H6": 0.06, "H7": 0.07, "H8": 0.12, "H9": 0.14, "C1": 1.66, "C2": 0.44, "C3": 0.31, "C4": -0.06, "C5": 0.37, "C6": 1.06, "O1": -1.24, "O2": -0.95, "O3": -1.25}, "mean_basin_volumes_Å3": {"N": 12.0, "H": 6.2, "U": 14.7, "C": 9.5, "O": 16.4}}, "structure": {"cell": {"a": 7.297, "b": 7.767, "c": 7.859, "alpha": 106.14, "beta": 92.77, "gamma": 113.14}, "sites": [["N", "2i", 0.2493, 0.1181, 0.2874], ["N", "2i", 0.4605, 0.7733, 0.5329], ["H", "2i", 0.0837, 0.1866, 0.4957], ["H", "2i", 0.1711, 0.5623, 0.4013], ["H", "2i", 0.198, 0.5976, 0.8318], ["H", "2i", 0.1837, 0.7596, 0.5929], ["H", "2i", 0.2316, 0.801, 0.385], ["H", "2i", 0.2844, 0.7046, 0.069], ["H", "2i", 0.4331, 0.6172, 0.9289], ["H", "2i", 0.4524, 0.3291, 0.7178], ["H", "2i", 0.5101, 0.0978, 0.184], ["U", "1a", 0, 0, 0], ["C", "2i", 0.1759, 0.39, 0.9688], ["C", "2i", 0.2261, 0.1908, 0.4614], ["C", "2i", 0.2482, 0.7205, 0.474], ["C", "2i", 0.2776, 0.5898, 0.9481], ["C", "2i", 0.4059, 0.2592, 0.5745], ["C", "2i", 0.4396, 0.1409, 0.2957], ["O", "2i", 0.0484, 0.2457, 0.8406], ["O", "2i", 0.1921, 0.9514, 0.8906], ["O", "2i", 0.2201, 0.3621, 0.114]], "relaxed_in": "r²SCAN+rVV10", "starting_structure": "a measured one from the Crystallography Open Database"}, "ground_state": {"method": "r²SCAN+rVV10", "program": "our DFT code", "energy_above_hull_meV_per_atom": 161, "magnetic_order": "none"}, "run_times": {"this_property": ["Our DFT code, r²SCAN+rVV10 single point with Bader charges (41 atoms, 100 k-points): 48 s on 16 vCPUs (Intel Xeon)."]}}